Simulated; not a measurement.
{"material": "amorphous Zn₅₃Sn₃₉Ga₈ oxide", "nominal_atomic_percent": {"Ga": 3.29, "O": 58.85, "Sn": 16.05, "Zn": 21.81}, "how_its_cells_were_made": "The learned potential PET-MAD-S 1.6 cooled 6 melts of about 101 atoms (starting temperature 3300 to 3600 K) at 72 to 80 K/ps, with its pressure corrected to DFT's, to 45% of their starting temperature, and then to 300 K in a few ps. VASP, in r²SCAN+rVV10 without spin, then relaxed each glass's atoms and volume at 0 K. Springs kept the hot anions from pairing. So fast a quench leaves more disorder than a real glass has, and the composition may really crystallise or unmix.", "cells": 6, "density": {"method": "The volume that VASP's r²SCAN+rVV10 gave after the learned potential's quench.", "known_error": "It was 4% from the measured density (root mean square) in 45 oxide glasses and dense films.", "g_per_cm3": 6.12}, "thermal_conductivity": {"method": "Calculated by the harmonic theory of Allen and Feldman, in r²SCAN+rVV10 without spin, by our plane-wave PAW DFT code. That relaxed each cell's atoms again at its volume, to 0.003 eV/Å, and found its force constants by perturbation theory, at 500 eV and Γ. They were interpolated to 4×4×4 wavevectors, with the long-ranged forces of the Born charges. A mode's diffusivity sums its couplings to the others by the heat flux, and we gave that sum's delta function a Gaussian's standard deviation of 0.98 to 1 meV, which is four spacings of the lower half of the modes. The modes have Bose–Einstein statistics, and the structure is frozen at every temperature. Anharmonicity, the long free paths of sound waves, any electrons' heat and a film's interfaces are left out.", "known_error": "It usually reads low, and it failed its check on films. For about 55 bulk oxide glasses at room temperature, it gave a median 0.8 of the measured value, and 0.65 to 1.1 for eight in ten. About a quarter of those were measured as diffusivities, which we multiplied by our own heat capacities. For 19 oxide and nitride films the median was 0.8 too, but that range was 0.5 to 1.6, and it predicted the changes between one laboratory's films no better than assuming none. In–Zn and In–Ga–Zn oxides read 0.45 to 0.75, and no oxide of Hf or Zr could be checked. Other temperatures are nearly unchecked, and the cold values can be much lower still, as Si₃N₄'s was at 100 K.", "numerical_tests": "In tests on three to fourteen oxide cells each, other k-points, a higher cutoff or HSE06 moved the value at 300 K by under 2%. Twice the atoms moved Al₂O₃'s by 2%, and SiO₂'s by −1 ± 8%. VASP's force constants, with our own sum, agreed within 3% in two cells.", "at_300_k_w_per_m_k": 0.83, "its_standard_error_over_the_cells": 0.01, "by_cell_at_300_k_w_per_m_k": {"1": 0.815, "2": 0.858, "3": 0.852, "4": 0.829, "5": 0.784, "6": 0.841}, "thermal_diffusivity_at_300_k_mm2_per_s": 0.315, "by_temperature_w_per_m_k": {"100 K": 0.462, "150 K": 0.61, "200 K": 0.711, "250 K": 0.781, "300 K": 0.83, "400 K": 0.889, "500 K": 0.921, "600 K": 0.94}}, "minimum_thermal_conductivity": {"method": "Cahill and Pohl's formula, for comparison, with the speeds of sound from Voigt's averages of VASP's r²SCAN+rVV10 elastic constants. For those a learned potential proposed how the ions follow a strain.", "known_error": "For about 75 oxides and nitrides, the value at 300 K was a median 1.0 times the measured one, and 0.7 to 1.6 for eight in ten. Such cells' Young's moduli average about a fifth under the measured ones, so the speeds are probably a tenth low.", "longitudinal_and_transverse_speeds_km_per_s": [5.19, 2.63], "at_300_k_w_per_m_k": 0.97, "at_high_temperature_w_per_m_k": 1.1}, "thermodynamics": {"method": "Our harmonic sums over the same r²SCAN+rVV10 modes of our DFT code, at constant volume.", "known_error": "They weren't checked against measurements. They leave out anharmonicity, expansion, the glass transition and the configurational entropy.", "heat_capacity_j_per_g_k": {"100 K": 0.192, "150 K": 0.279, "200 K": 0.346, "250 K": 0.395, "300 K": 0.431, "400 K": 0.476, "500 K": 0.501, "600 K": 0.516}, "vibrational_entropy_at_300_k_j_per_k_and_mole_of_atoms": 21.4, "zero_point_energy_mev_per_atom": 63.6}, "vibrations": {"method": "Our sums over the same harmonic r²SCAN+rVV10 modes and Allen–Feldman diffusivities of our DFT code, with the cells pooled. A participation ratio is 1 where all atoms share a mode's energy equally.", "known_error": "They weren't checked against measurements. In four cells of various glasses, VASP's wavenumbers agreed within about 5 cm⁻¹ (root mean square). So small a cell describes the lowest band poorly, and overstates a localised mode's participation ratio.", "columns": ["per cent of the modes", "their mean diffusivity in mm²/s", "per cent of the conductivity at 300 K", "their mean participation ratio at Γ", "per cent of the infrared intensity at Γ, by the Born charges of every cell"], "by_wavenumber_per_cm": {"0 to 50": [1.8, 0.85, 6.1, 0.14, 0.4], "50 to 100": [8.8, 0.452, 16.1, 0.28, 1.2], "100 to 150": [11.9, 0.401, 19.0, 0.32, 1.9], "150 to 200": [9.9, 0.387, 14.7, 0.38, 3.8], "200 to 250": [8.8, 0.324, 10.6, 0.4, 6.0], "250 to 300": [7.8, 0.235, 6.4, 0.38, 7.6], "300 to 350": [6.5, 0.204, 4.5, 0.31, 10.3], "350 to 400": [5.8, 0.201, 3.6, 0.25, 13.4], "400 to 450": [6.0, 0.23, 4.0, 0.25, 13.7], "450 to 500": [6.5, 0.249, 4.3, 0.25, 12.9], "500 to 550": [6.1, 0.237, 3.6, 0.25, 9.5], "550 to 600": [5.8, 0.229, 3.0, 0.23, 7.8], "600 to 650": [5.2, 0.201, 2.1, 0.2, 4.7], "650 to 700": [5.0, 0.15, 1.4, 0.16, 3.9], "700 to 750": [3.2, 0.095, 0.5, 0.09, 2.2], "750 to 800": [1.0, 0.03, 0.0, 0.04, 0.6]}}, "dielectric_response": {"method": "Perturbation theory in r²SCAN+rVV10 by our DFT code, on a shifted 2×2×2 mesh, with the ions' part from the harmonic modes at Γ. One soft mode can dominate that part in a cell, so these are medians over every cell.", "known_error": "These weren't themselves checked against measurements. In 356 oxide cells both constants were a median 2% above those of a method in VASP, whose static constant erred by about 25% against measured oxides. That one was 1.6 to 1.8 times too high for five of nine films with much La or Zr, and only 0.4 to 0.6 of the four highest measured constants, those of Nb₂O₅, SrTa₂O₆, LaLuO₃ and a bismuth borate.", "electronic_dielectric_constant": 4.19, "static_dielectric_constant": 15.8, "mean_born_charges_e": {"Ga": 3.04, "O": -2.06, "Sn": 3.97, "Zn": 2.19}}, "run_times": ["r²SCAN+rVV10 relaxation, perturbation theory with a field and Allen–Feldman sums in our DFT code, 6 runs (97 to 102 atoms): 641 to 891 s each on 16 vCPUs (AMD EPYC)."]}